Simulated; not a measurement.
{"formula": "CsCuS", "space_group": "Cmcm", "property": "spin–orbit splittings at the band edges", "method": {"name": "r²SCAN with spin–orbit coupling", "program": "dft", "known_error": "In our tests on 11 semiconductors with no atom heavier than tellurium, r²SCAN's split-off energies were typically 5% under the measured ones (in Carrier and Wei, arXiv:cond-mat/0403409), while its gaps are usually too narrow, and its spin splittings have had only one test against measurement (Sakano et al., arXiv:1205.3005)."}, "notes": ["The bands, and so the gap, were made self-consistent with spin–orbit coupling, with no atom moved.", "The crystal has an inversion, which with time reversal keeps every level twofold, so no band's spins are split.", "The remaining notes are on the crystal's structure and ground state.", "r²SCAN+rVV10 puts Cu's and Ag's filled d levels too high, so such a compound's gap is typically 0.6 to 1.1 eV too narrow, and can close."], "caution": "The crystal's structure or ground state is in some doubt; see the notes after the results.", "values": {"r²SCAN_gap_without_the_coupling_eV": 1.73, "r²SCAN_gap_with_the_coupling_eV": 1.72, "valence_top_at": "Γ", "conduction_bottom_at": "Γ", "valence_spin_splitting_meV": 0, "valence_spin_splitting_coefficient_α_eV_Å": 0, "conduction_spin_splitting_meV": 0, "conduction_spin_splitting_coefficient_α_eV_Å": 0}, "structure": {"cell": {"a": 5.242, "b": 14.818, "c": 5.039}, "sites": [["Cs", "4c", 0, 0.3519, 0.25], ["Cu", "4a", 0, 0, 0], ["S", "4c", 0, 0.117, 0.25]], "relaxed_in": "r²SCAN+rVV10", "starting_structure": "a calculated one from the Alexandria database"}, "ground_state": {"method": "r²SCAN+rVV10", "program": "dft", "energy_above_hull_meV_per_atom": 0, "magnetic_order": "none"}, "notes_on_the_results": {"notes": ["Without the coupling, neither edge is a threefold level that lies clear of the other bands, so no split-off energy is given.", "The remaining notes are on the crystal's structure and ground state.", "Only estimates put some other structures of this formula higher, so one may still be lower. They rest partly on a stored DFT result in the DFT code's r²SCAN, shifted by a fit to the scale of the DFT code's r²SCAN+rVV10, and partly on structures that a learned potential relaxed, and DFT didn't."]}, "run_times": {"this_property": ["r²SCAN single point, 2 runs (6 atoms): 8 s (75 k-points) and 14 s (200 k-points) on 4 vCPUs (Intel Xeon).", "r²SCAN single point with band energies, 2 runs (6 atoms, 75 k-points): 6 s (bands at 4 k-points) and 11 s (bands at 58 k-points) on 4 vCPUs (AMD EPYC).", "r²SCAN+SOC single point with band energies (6 atoms, 75 k-points, with a search for the band edges over many further k-points): 6 s on 16 vCPUs (AMD EPYC).", "Together these used 4.2 vCPU-minutes."]}}